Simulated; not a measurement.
{"formula": "CaGa7", "space_group": "C2/m", "property": "Bader charges", "method": {"name": "r²SCAN, with Bader's analysis of the density", "program": "our DFT code", "known_error": "In our tests on over 100 crystals, our DFT code's and VASP's mean charges of an element differed by 0.01 e in the median, and by about 0.3 e at most, in perchlorates, where our DFT code's match a calculation with all the electrons."}, "notes": ["Sites are numbered by element in the order of the structure's list, and are given only where an element's atoms differ by 0.05 e or more.", "A Bader charge is not an oxidation state: in a salt it's usually smaller, and in an alloy it also counts how the atoms share the space.", "Our own script averages the atoms' charges, and gives any maximum of the density on a bond between two like atoms of a non-metal or metalloid to those atoms.", "Electrons between the atoms, as in an electride, count as an atom's unless the density has a maximum there."], "values": {"mean_charges_e": {"Ca": 1.37, "Ga": -0.2}, "charges_of_unlike_sites_e": {"Ga1": -0.19, "Ga2": -0.15, "Ga3": -0.22}, "mean_basin_volumes_Å3": {"Ca": 15.0, "Ga": 20.6}}, "structure": {"cell": {"a": 11.462, "b": 6.875, "c": 4.093, "beta": 98.43}, "sites": [["Ca", "2a", 0, 0, 0], ["Ga", "2b", 0, 0.5, 0], ["Ga", "4i", 0.2544, 0, 0.8124], ["Ga", "8j", 0.1239, 0.301, 0.5951]], "relaxed_in": "r²SCAN", "starting_structure": "a calculated one from the Alexandria database"}, "ground_state": {"method": "r²SCAN", "program": "our DFT code", "energy_above_hull_meV_per_atom": 142, "magnetic_order": "none"}, "run_times": {"this_property": ["Our DFT code, r²SCAN single point with Bader charges (8 atoms, 576 k-points): 14 s on 16 vCPUs (Intel Xeon)."]}}